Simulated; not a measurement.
{"formula": "CaP2O6", "space_group": "Cc", "property": "point defect", "of": {"defect": "F on O's site", "site": ["O", "4a", 0.1565, 0.2236, 0.6451]}, "method": {"name": "HSE06 supercell at one k-point, with the atoms held where r²SCAN left them after a search in PBEsol, and corrected for its size", "program": "VASP 6.6.1, with our DFT code for the band gap and the permittivities, and pydefect 0.10.1 for the correction"}, "notes": ["Charges from +1 to −1 were calculated, in a supercell of 144 atoms whose images lie 13.5 Å apart. There, at one mean-value k-point, away from Γ, VASP relaxed 13 defect structures with PBEsol, and then, with r²SCAN, the best at each charge that the defect held. A relaxation stops, often at its first step in the second functional, once it is predicted to gain under 4 meV more in the first or 8 meV in the second, and that gain is counted. One that runs out of steps may have up to 50 meV left. The size correction (after Kumagai and Oba) uses a static permittivity of 5.8 to 13.6 by axis. Of three sites it is on the one that is lowest at a charge of +1, by 0.09 and 1.20 eV in PBEsol. Its other charges were started only there, and on another site its levels may differ. Of the 24 sites that O has, only three were calculated.", "Only the nearest neighbours are listed, so longer bonds may be left out.", "The remaining notes are on the crystal's structure and ground state.", "A real form can lie above another if it is made at high pressure or temperature. DFT can also misrank two forms, as r²SCAN puts rutile above anatase, and hcp Co above bcc.", "The gap in r²SCAN is typically 20 to 30% too narrow, by our tests."], "caution": "Some of these results are doubtful; see the notes after them.", "values": {"host_band_gap_eV": 7.69, "stable_charges": [1, -1], "transition_levels": [{"charges": "+1/-1", "above_valence_band_eV": 4.5, "below_conduction_band_eV": 3.19}]}, "structure": {"cell": {"a": 13.694, "b": 20.015, "c": 6.757, "beta": 94.62}, "sites": [["Ca", "4a", 0, 0.0526, 0], ["Ca", "4a", -0.0005, 0.432, 0.508], ["Ca", "4a", 0.2429, 0.3096, 0.5157], ["Ca", "4a", 0.2569, 0.1919, 0.9923], ["P", "4a", 0.0733, 0.2939, 0.1738], ["P", "4a", 0.0854, 0.1681, 0.6642], ["P", "4a", 0.1696, 0.0703, 0.3736], ["P", "4a", 0.1854, 0.4452, 0.8353], ["P", "4a", 0.3173, 0.445, 0.1964], ["P", "4a", 0.3497, 0.0674, 0.6288], ["P", "4a", 0.4196, 0.1774, 0.3646], ["P", "4a", 0.4368, 0.3131, 0.8367], ["O", "4a", 0.0163, 0.2299, 0.2362], ["O", "4a", 0.0295, 0.3059, 0.951], ["O", "4a", 0.0558, 0.3516, 0.3047], ["O", "4a", 0.0768, 0.146, 0.873], ["O", "4a", 0.1029, 0.0159, 0.2922], ["O", "4a", 0.109, 0.4895, 0.9065], ["O", "4a", 0.1126, 0.1048, 0.5414], ["O", "4a", 0.1565, 0.2236, 0.6451], ["O", "4a", 0.1522, 0.3902, 0.6963], ["O", "4a", 0.1785, 0.2745, 0.1696], ["O", "4a", 0.2069, 0.1196, 0.2351], ["O", "4a", 0.2505, 0.4124, 0.0183], ["O", "4a", 0.2586, 0.0347, 0.502], ["O", "4a", 0.2658, 0.4856, 0.7288], ["O", "4a", 0.3183, 0.1124, 0.7867], ["O", "4a", 0.3172, 0.4007, 0.3732], ["O", "4a", 0.3396, 0.2787, 0.8297], ["O", "4a", 0.3515, 0.2301, 0.4209], ["O", "4a", 0.4037, 0.1073, 0.4674], ["O", "4a", 0.4174, 0.0121, 0.6981], ["O", "4a", 0.4175, 0.4629, 0.1406], ["O", "4a", 0.4217, 0.1623, 0.1483], ["O", "4a", 0.4393, 0.3802, 0.745], ["O", "4a", 0.4789, 0.3134, 0.0656]], "relaxed_in": "r²SCAN", "starting_structure": "a measured one from the Crystallography Open Database"}, "ground_state": {"method": "r²SCAN", "program": "our DFT code", "energy_above_hull_meV_per_atom": 18, "magnetic_order": "none"}, "notes_on_the_results": {"notes": ["VASP then ran HSE06 on three of the defect's structures and on the perfect cell, with the atoms held. Those are the states that were stable in r²SCAN or might become so, and the hybrid hasn't tested any other charge. The valence-band top is the perfect cell's highest level, moved by r²SCAN's step from its k-point to the true top, and the gap of 7.7 eV is HSE06's by our DFT code.", "As the Fermi level rises through the gap, the defect's charge goes from +1 to −1. (+1/−1) lies 4.50 eV above the valence-band top and 3.19 eV below the conduction-band bottom. It takes more than one electron at once (negative U), and there the charge 0 lies 0.77 eV higher.", "Counting from the valence-band top, the study from r²SCAN's energies, in the same gap, has (+1/−1) at 4.44 eV.", "At a charge of +1, it has 1 P at 1.57 Å, where O had 1 P at 1.49 Å and 1 Ca at 2.30 Å (of which 1 Ca is now 2.51 Å away). At a charge of −1, it has 2 Ca at 2.11 to 2.19 Å, where O had 1 P at 1.49 Å and 1 Ca at 2.30 Å (of which 1 P is now 3.03 Å away), and lies 0.5 Å off the site, and one P atom has moved 1.2 Å away from the defect's site.", "HSE06 often makes so wide a gap too narrow, by a few tenths of an eV or, in the widest, by over 2 eV, so levels may lie further from one edge or both than is given, and one just inside the true gap may be missed.", "The remaining notes are on the crystal's structure and ground state.", "The crystal lies 18 meV per atom above another structure of this formula, a measured one (COD 4000621) in space group Cc too but with its atoms arranged differently."], "on_the_method": {"known_error": "Twenty donors' levels were 0.13 eV from measured ones on average, but the eight deeper than 0.1 eV were 0.3 off and the worst 1.2."}}, "run_times": {"this_property": ["Our DFT code, r²SCAN single point (72 atoms, 12 k-points): 14 s on 16 vCPUs (AMD EPYC).", "Our DFT code, HSE06 single point with band energies (72 atoms, 6 k-points, bands at 1 k-point): 6.5 min on 32 vCPUs (AMD EPYC).", "Our DFT code, r²SCAN single point with band energies (72 atoms, 24 k-points, bands at 4 k-points): 42 s on 16 vCPUs (AMD EPYC).", "Our DFT code, r²SCAN DFPT Γ-point phonons, permittivity and Born charges with their ground state (72 atoms, 12 k-points, further k-points of its own for the field's response): 9.6 min on 16 vCPUs (AMD EPYC).", "pydefect, finite-size charge corrections, 14 runs: 2 to 3 s each on 4 vCPUs, summing to 30 s.", "Its runs, timed or not, include those on the perfect crystal, and the semilocal search for the defect's structures."]}}